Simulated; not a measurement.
{"property": "energy of a planar fault", "host": "Re", "host_structure": "hcp", "fault": "I1 stacking fault on (0 0 0 1)", "condition": "−3% of normal strain", "series": ["The I1 stacking fault on (0 0 0 1) in hcp Re, by normal strain"], "definition": "The energy is the excess over the perfect crystal, for each unit of the fault's area. The strain lies along the normal, with the plane's lattice held. Every functional's energy is at r²SCAN's constant normal stress, and counts the work done against that, which is most of the strain's effect, so their agreement on it says little.", "method": "r²SCAN, with plane waves and PAW, in a periodic cell of 11 atoms with no vacuum, and one fault in its 24 Å. The stacking defines the structure, so none was searched for. The atoms and the cell relaxed along the normal, keeping the threefold symmetry. The plane waves faded out smoothly about a cutoff of 420 eV, with Gaussian smearing of 0.2 eV, and energies are taken to zero width. It was relaxed on 22×22×3 (generalised) k-points, and its energy is on 40×40×5 (generalised). The DFT code's search for lower electronic states ran on each final structure, and included magnetic ones. PBEsol, RPBE and LDA repeated it as single points on r²SCAN's structures, at 330, 330 and 330 eV. The structures were scaled by 0.997 for PBEsol, 1.009 for RPBE and 0.992 for LDA, which brings the pure host to that functional's own volume. There is no spin–orbit coupling, and no vibration or temperature. Neighbours are listed out to 3.34 Å, or to 1.22 times the nearest one's distance if that is more.", "known_errors": "Against measured intrinsic faults in eight fcc metals, three of them from compilations, the median error was 7% (11 mJ/m²) in r²SCAN, 9% in PBEsol and 21% in RPBE. Other stackings weren't checked, nor any hcp metal but Co. Cells half as long again moved 14 faults' energies by 1.2 mJ/m² (0.5%) on average, and at most by 9 (2.5%). A metal's expansion is an estimate, corrected by the finer mesh's stress and a guessed stiffness, and can differ by 0.05 Å from its relaxed structure's. The effect of strain or of carriers hasn't been checked against measurements.", "fault_energy_mJ_per_m2": {"r2SCAN": 45.1, "PBEsol": 58.6, "RPBE": 52.2, "LDA": 65.6}, "agreement": "The methods agree on the sign. They span 20.5, or 37% of their mean size.", "at_the_fault_r2SCAN": {"energy_for_each_cell_of_the_plane_meV": 18.5, "area_of_that_cell_ang2": 6.59, "on_the_coarser_mesh_mJ_per_m2": 44.4, "expansion_along_the_normal_ang": 0.0, "layers_by_cubic_or_hexagonal_stacking": "hhhhhchhhhh", "nearest_inequivalent_atoms": [{"element": "Re", "height_ang": -4.33, "stacking": "hexagonal", "neighbours_ang": "3 Re at 2.681, 3 Re at 2.692, 6 Re at 2.759", "bader_charge_e": 0.0}, {"element": "Re", "height_ang": -2.16, "stacking": "hexagonal", "neighbours_ang": "3 Re at 2.684, 3 Re at 2.692, 6 Re at 2.759", "bader_charge_e": 0.02}, {"element": "Re", "height_ang": 0.0, "stacking": "cubic", "neighbours_ang": "6 Re at 2.684, 6 Re at 2.759", "bader_charge_e": -0.05}]}, "perfect_crystal_r2SCAN": {"space_group": "P6_3/mmc (194)", "unstrained_cell_to_which_the_indices_refer": {"a_ang": 2.759, "b_ang": 2.759, "c_ang": 4.461, "alpha": 90.0, "beta": 90.0, "gamma": 120.0}, "bulk_modulus_at_fixed_shape_and_sites_GPa": 387, "stress_xx_yy_zz_GPa_tension_positive": [-8.0, -8.0, -22.9], "atoms": [{"element": "Re", "neighbours_ang": "6 Re at 2.687, 6 Re at 2.759", "bader_charge_e": 0.0}]}, "structure_r2SCAN": {"space_group": "R-3m (166)", "cell_ang": [[2.759, 0.0, 0.0], [1.379, 2.389, 0.0], [-1.379, 0.796, 23.8]], "atoms_ang": ["Re 0.000 0.000 0.002", "Re 1.379 0.796 2.160", "Re 1.379 2.389 4.330", "Re 1.379 0.796 6.487", "Re 1.379 2.389 8.657", "Re 1.379 0.796 10.818", "Re 0.000 1.593 12.978", "Re 1.379 0.796 15.149", "Re 0.000 1.593 17.305", "Re 1.379 0.796 19.476", "Re 0.000 1.593 21.634"]}, "run_times": ["r²SCAN relaxation of the perfect crystal, in the DFT code (2 atoms): 23 s on 8 vCPUs (AMD EPYC).", "r²SCAN relaxation of a fault, with single points of it and of the perfect crystal, in the DFT code (11 atoms): 453 s on 16 vCPUs (AMD EPYC 9755).", "PBEsol search for the perfect crystal's volume, in the DFT code (2 atoms): 11 s on 8 vCPUs (AMD EPYC).", "PBEsol single points on r²SCAN's structures, in the DFT code (11 atoms): 166 s on 16 vCPUs (AMD EPYC 9755).", "RPBE search for the perfect crystal's volume, in the DFT code (2 atoms): 14 s on 8 vCPUs (AMD EPYC).", "RPBE single points on r²SCAN's structures, in the DFT code (11 atoms): 130 s on 16 vCPUs (AMD EPYC 9755).", "LDA search for the perfect crystal's volume, in the DFT code (2 atoms): 24 s on 8 vCPUs (Intel Xeon).", "LDA single points on r²SCAN's structures, in the DFT code (11 atoms): 132 s on 16 vCPUs (AMD EPYC 9755)."]}